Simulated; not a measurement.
{"formula": "TiMnGa", "space_group": "P6_3/mmc", "property": "magnetic ground state among collinear orders", "method": {"name": "r²SCAN", "program": "dft", "known_error": "On metals of V to Ni other than oxides and halides in our tests, it told rightly whether a magnet has a net moment or is an antiferromagnet in 82 of 96, made strong magnets' net moments 14% too large on average, and gave moments to 13 of 22 that have no magnetic order. Its competing phases and elements may have used any of our builds. Put on one zero, their energies agreed within 0.13 meV per atom in nine of ten, but about one magnetic run in fifty ended in another state."}, "notes": ["The moments are spins alone, and a site's is that within a sphere whose radius is about 0.4 of its atom's shortest bond.", "The polarisation is averaged over about 0.1 eV.", "Moments that are too large can reverse the polarisation's sign, as they do in iron.", "In our tests r²SCAN made most magnetic metals' net moments too large, a few by over half. A weak moment can be several times too large, and even a large one may not be real.", "r²SCAN's large moments on Mn made several metals' volumes over 5% too large in our tests."], "caution": "Some of these results are doubtful; see the notes after them.", "values": {"magnetic_order": "ferrimagnetic", "kind_of_order_is_decided_in_this_method": true, "net_moment_μB_per_formula_unit": 2.09, "magnetisation_T": 0.54, "site_moments_μB": {"Ti": -1.02, "Mn": 3.36, "Ga": -0.04}, "spin_polarisation_at_fermi_level_percent": 5, "list_of_orders": [{"order": "parallel spins on Mn with Ti opposed", "energy_meV_per_magnetic_atom": 0}, {"order": "spins opposed in 1/3 of the Mn–Mn pairs at 3.72 Å, 2/3 at 4.36 Å and 2/3 at 5.73 Å", "energy_meV_per_magnetic_atom": 141}, {"order": "spins opposed in 1/3 of the Mn–Mn pairs at 3.72 Å, 2/3 at 4.36 Å and all at 5.73 Å", "energy_meV_per_magnetic_atom": 141}, {"order": "spins opposed in 2/3 of the Mn–Mn pairs at 3.72 Å, 2/3 at 4.36 Å and none at 5.73 Å", "energy_meV_per_magnetic_atom": 218}, {"order": "spins opposed in all of the Mn–Mn pairs at 3.72 Å, none at 4.36 Å and all at 5.73 Å", "energy_meV_per_magnetic_atom": 414}]}, "structure": {"cell": {"a": 4.362, "c": 5.471}, "sites": [["Ti", "2a", 0, 0, 0], ["Mn", "2c", "1/3", "2/3", 0.25], ["Ga", "2d", "1/3", "2/3", 0.75]], "relaxed_in": "r²SCAN", "starting_structure": "a calculated one from the Alexandria database"}, "ground_state": {"method": "r²SCAN", "program": "dft", "energy_above_hull_meV_per_atom": 0}, "notes_on_the_results": {"notes": ["By their coarse meshes of k-points, the list's energies can be several meV off.", "This is the lowest state found from eight collinear starts. The list's distances and energies, per Mn, are from rougher runs with fewer k-points, on the structure relaxed from parallel spins. With the two compared states relaxed and with the full k-points, the best other state whose large spins aren't parallel (spins opposed in 1/3 of the pairs at 3.72 Å, 2/3 at 4.36 Å and all at 5.73 Å) lies 141 meV per Mn higher. The list leaves out further states, from +270 up."]}}